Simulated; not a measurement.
{"material": "amorphous SiO₂/largely crystalline HfO₂ with an oxide layer of 75% Ta and 25% Be", "family": "dipole layers between amorphous silica and largely crystalline hafnia", "design": {"dopant": "Ta", "codopant": "Be", "share": 25}, "added_cations_1e14_per_cm2": {"Be": 1.81, "Ta": 5.44}, "method": "Learned potentials made this structure. NEP89 quenched the two films, and PET-MAD relaxed them, and then, with every mass set to 25 u, melted the middle of the stack at 5000 K, held it at 3200 K for 4.5 ps, cooled it to 1400 K in 9 ps and then to 100 K, and relaxed it. r²SCAN at 500 eV (PAW, Γ point, dipole correction) then relaxed it for up to 12 steps, towards 0.12 eV/Å. Atoms tagged 0 stayed where the potentials put them, and those tagged 2 moved as one body. The undoped stacks' and crystalline oxides' values were calculated beforehand in the DFT code, with the same PAW files. A threshold shift is the vacuum step of a blank, which is the same stack with a layer of HfO₂, less this stack's.", "check_against_measurements": "This method missed its check: for six elements, differences between mean shifts were 0.32 V off, where 0.25 was allowed and predicting no change gives 0.44. That supports a large change's direction, and not its size. The other quantities are unchecked. No measured shift was compared for Be.", "limits": "There is no silicon channel, gate metal or fixed charge, and the layer was put at the interface by hand. The potentials have no explicit long-range electrostatics. PET-MAD's energies favour large dipoles more than r²SCAN's do, so it probably exaggerates differences between layers. The slab's free faces can set its gap. The melt's height is fixed by an assumed volume for each oxide, which the added thickness mostly repeats.", "note": "This is one small glass. Its step scatters from glass to glass by 0.6 to 1.2 V, depending on the layer, so only the mean of many is a prediction. A state's shares are as the DFT code divides it among the atoms, and another division would give other shares.", "zero_of_the_shifts": "The blank only adds HfO₂ to HfO₂, which should shift nothing, yet its vacuum step lies 0.26 ± 0.05 V from that of the stack with no layer, for an unknown cause. So the zero of these shifts is unsure by about that much, and those from the blank were mostly more negative than the measured ones. This layer's mean shift is negative from the blank and positive from the stack with no layer, so the calculation doesn't show which way it moves a threshold.", "threshold_shift_of_all_cells_V": {"mean": -0.051, "standard_error": 0.069, "cells": 128, "mean_from_the_stack_with_no_layer": 0.214}, "r2SCAN": {"vacuum_step_hafnia_less_silica_eV": -1.686, "slab_gap_eV": 4.353, "highest_filled_state_shares": {"Si": 0.02, "O": 0.95, "Hf": 0.01, "Be": 0.02, "Ta": 0.01}, "lowest_empty_state_shares": {"Si": 0.0, "O": 0.39, "Hf": 0.16, "Be": 0.0, "Ta": 0.45}, "threshold_shift_V": -0.097, "largest_force_left_eV_per_angstrom": 0.094, "dopants": {"Be": {"effective_coordination_number": 3.29, "oxygen_bond_angstrom": 1.589, "share_of_its_oxygens_on_Si": 0.14, "share_of_its_oxygens_on_Hf": 0.43}, "Ta": {"effective_coordination_number": 5.01, "oxygen_bond_angstrom": 1.927, "share_of_its_oxygens_on_Si": 0.23, "share_of_its_oxygens_on_Hf": 0.54}}, "Si_O_Si_bridges": 44, "oxygens_on_one_Si": 8, "O_O_bonds": 0}, "structure_from_the_learned_potentials": {"cell_angstrom": [10.5, 10.5, 29.0], "elements": "Si Si Si O O Si O Si O O O O O Si O Si O Si O O O Si O O Si O O O O O Si Si Si O Si Si O Si O O O O Si O Si O O O O O Si Si O O O Si Si O O O Si O O Si O O O O O O O O O O Hf O Hf Hf Hf O O Hf O O O O O O Hf Hf O Hf Hf O O Hf Hf O O Hf Hf Hf O O O Hf O Hf O Hf Hf O O O O O Hf O O Hf O O O O O O O O O O Hf O O O O O Hf O O Hf O O O Hf O O O Be O Ta O Ta O O Ta Ta O Ta O Ta O O O O O O O Be O", "tags": "0111111110000101010111011111001000110011111001111100000000010000100101112111222211211221122121221212212121112212111211221111212112112221212222211111111111111111111111111", "positions_angstrom": [[6.223, 4.49, 6.396], [6.248, 4.352, 9.471], [8.435, 2.503, 10.27], [4.25, 2.865, 12.111], [5.661, 7.504, 11.091], [1.324, 5.558, 10.589], [0.979, 4.984, 9.122], [8.955, 8.385, 11.775], [10.396, 8.751, 11.113], [4.187, 0.811, 5.746], [7.568, 8.087, 5.847], [6.368, 3.982, 7.924], [7.666, 4.291, 5.648], [2.951, 9.419, 12.464], [9.73, 7.758, 7.328], [4.69, 1.326, 11.891], [4.166, 2.169, 7.94], [7.84, 3.808, 15.165], [9.373, 4.705, 7.583], [8.591, 1.627, 11.627], [3.726, 0.315, 12.698], [7.514, 0.428, 11.906], [4.89, 8.663, 6.201], [8.3, 9.68, 12.556], [5.041, 7.04, 12.555], [6.979, 5.753, 9.664], [8.097, 7.841, 10.525], [6.979, 10.35, 10.498], [3.679, 10.112, 8.039], [10.27, 10.38, 7.056], [7.504, 0.169, 9.015], [9.988, 9.17, 8.07], [6.169, 7.696, 6.656], [6.127, 0.39, 8.221], [6.738, 7.322, 9.848], [4.008, 4.323, 11.449], [9.416, 6.224, 5.299], [9.2, 7.764, 5.794], [9.696, 3.431, 9.966], [2.445, 4.594, 11.228], [2.399, 9.483, 10.942], [9.09, 1.338, 18.207], [1.263, 8.58, 10.241], [8.571, 9.499, 8.747], [10.389, 3.931, 8.595], [1.074, 4.15, 16.501], [8.345, 1.545, 8.967], [7.033, 3.288, 10.403], [1.839, 7.072, 10.324], [0.663, 0.787, 16.914], [9.216, 4.729, 5.952], [3.746, 9.859, 6.419], [6.428, 7.874, 8.28], [5.076, 3.48, 5.791], [2.205, 9.547, 5.878], [0.645, 10.102, 5.723], [0.906, 2.618, 6.053], [0.977, 9.071, 8.69], [0.717, 1.18, 5.251], [4.728, 4.402, 9.998], [3.995, 2.358, 6.32], [5.842, 6.102, 6.358], [2.51, 2.918, 5.927], [4.596, 0.791, 8.702], [4.525, 1.002, 10.293], [0.59, 2.769, 7.673], [10.373, 3.712, 5.376], [4.558, 7.97, 16.324], [10.183, 8.895, 5.028], [9.9, 9.825, 15.261], [6.165, 1.042, 12.545], [4.574, 5.491, 12.415], [9.791, 4.696, 22.15], [3.036, 8.9, 18.251], [7.993, 4.871, 18.458], [4.554, 3.44, 20.104], [1.042, 0.561, 22.443], [6.291, 8.47, 23.54], [2.787, 3.223, 23.542], [6.291, 9.943, 22.151], [4.549, 0.896, 20.394], [9.781, 2.4, 19.856], [6.29, 1.971, 21.958], [0.891, 0.835, 20.11], [6.268, 6.366, 18.159], [4.539, 1.926, 23.915], [1.041, 1.931, 23.915], [1.267, 1.58, 14.6], [6.289, 2.392, 19.899], [9.791, 3.225, 23.543], [2.792, 9.946, 22.157], [9.838, 7.561, 19.812], [6.288, 3.222, 23.542], [2.809, 6.177, 18.294], [1.041, 7.179, 23.916], [9.794, 8.474, 23.544], [4.558, 4.896, 18.488], [2.791, 1.974, 21.957], [4.996, 5.221, 16.3], [4.54, 0.559, 22.442], [4.538, 5.808, 22.436], [9.706, 7.883, 16.376], [6.294, 7.22, 21.953], [6.31, 9.026, 18.42], [8.037, 1.927, 23.914], [1.288, 10.1, 18.481], [7.724, 7.618, 16.145], [4.614, 10.165, 18.832], [8.042, 7.176, 23.909], [1.04, 5.813, 22.44], [6.312, 7.511, 19.847], [1.037, 4.373, 23.969], [8.025, 3.426, 20.121], [9.788, 3.944, 18.466], [2.919, 3.673, 18.271], [4.539, 4.368, 23.964], [1.173, 4.805, 18.468], [1.05, 4.505, 13.722], [9.797, 1.976, 21.959], [2.792, 8.472, 23.542], [1.294, 8.667, 16.517], [6.292, 3.765, 18.335], [1.1, 8.613, 19.911], [8.04, 0.812, 20.335], [8.039, 4.369, 23.965], [8.076, 6.154, 20.163], [9.793, 9.946, 22.156], [8.078, 8.688, 20.061], [4.597, 6.101, 20.222], [6.29, 4.693, 22.15], [2.829, 7.45, 19.829], [9.896, 6.577, 18.021], [4.542, 7.174, 23.909], [2.79, 7.223, 21.956], [9.801, 7.225, 21.956], [7.796, 10.364, 16.712], [8.04, 5.808, 22.438], [4.558, 8.642, 20.195], [2.788, 4.696, 22.154], [8.04, 0.558, 22.442], [4.543, 9.616, 23.967], [8.039, 9.618, 23.968], [1.043, 9.622, 23.972], [2.85, 2.318, 19.838], [3.588, 3.471, 15.006], [2.948, 0.871, 18.441], [0.993, 6.105, 20.228], [3.144, 8.694, 16.638], [9.681, 9.226, 18.231], [10.001, 5.696, 13.46], [10.43, 6.628, 15.033], [9.277, 0.87, 16.298], [7.978, 4.825, 16.412], [8.729, 2.415, 15.407], [5.951, 6.882, 15.94], [1.775, 3.382, 15.001], [6.252, 0.953, 18.49], [1.479, 10.231, 15.191], [1.113, 3.389, 20.01], [7.875, 10.186, 18.726], [9.03, 7.258, 12.908], [3.176, 10.116, 15.859], [1.701, 9.388, 13.505], [0.078, 5.632, 11.609], [6.334, 3.484, 14.804], [3.833, 8.101, 12.777], [5.872, 6.993, 13.989], [5.007, 3.989, 15.302], [8.634, 4.513, 13.88]]}, "structure_after_r2SCAN": {"cell_angstrom": [10.5, 10.5, 29.0], "elements": "Si Si Si O O Si O Si O O O O O Si O Si O Si O O O Si O O Si O O O O O Si Si Si O Si Si O Si O O O O Si O Si O O O O O Si Si O O O Si Si O O O Si O O Si O O O O O O O O O O Hf O Hf Hf Hf O O Hf O O O O O O Hf Hf O Hf Hf O O Hf Hf O O Hf Hf Hf O O O Hf O Hf O Hf Hf O O O O O Hf O O Hf O O O O O O O O O O Hf O O O O O Hf O O Hf O O O Hf O O O Be O Ta O Ta O O Ta Ta O Ta O Ta O O O O O O O Be O", "tags": "0111111110000101010111011111001000110011111001111100000000010000100101112111222211211221122121221212212121112212111211221111212112112221212222211111111111111111111111111", "positions_angstrom": [[6.223, 4.49, 6.396], [6.292, 4.375, 9.465], [8.455, 2.506, 10.258], [4.257, 2.913, 12.074], [5.663, 7.482, 11.031], [1.344, 5.594, 10.522], [0.978, 5.014, 9.067], [8.974, 8.429, 11.756], [10.419, 8.787, 11.101], [4.187, 0.811, 5.746], [7.568, 8.087, 5.847], [6.368, 3.982, 7.924], [7.666, 4.291, 5.648], [2.978, 9.466, 12.407], [9.73, 7.758, 7.328], [4.7, 1.374, 11.873], [4.166, 2.169, 7.94], [7.857, 3.886, 15.015], [9.373, 4.705, 7.583], [8.612, 1.636, 11.614], [3.723, 0.371, 12.677], [7.517, 0.458, 11.894], [4.89, 8.663, 6.201], [8.296, 9.706, 12.54], [5.052, 7.072, 12.502], [7.069, 5.756, 9.642], [8.107, 7.865, 10.526], [6.989, 10.379, 10.489], [3.679, 10.112, 8.039], [10.27, 10.38, 7.056], [7.511, 0.181, 9.002], [9.988, 9.17, 8.07], [6.169, 7.696, 6.656], [6.127, 0.39, 8.221], [6.772, 7.317, 9.825], [4.012, 4.372, 11.416], [9.416, 6.224, 5.299], [9.2, 7.764, 5.794], [9.722, 3.431, 9.972], [2.454, 4.61, 11.144], [2.433, 9.52, 10.886], [9.133, 1.445, 18.052], [1.284, 8.603, 10.228], [8.571, 9.499, 8.747], [10.389, 3.931, 8.595], [1.101, 4.182, 16.376], [8.362, 1.551, 8.954], [7.052, 3.289, 10.389], [1.881, 7.103, 10.291], [0.699, 0.862, 16.776], [9.216, 4.729, 5.952], [3.746, 9.859, 6.419], [6.428, 7.874, 8.28], [5.076, 3.48, 5.791], [2.205, 9.547, 5.878], [0.645, 10.102, 5.723], [0.906, 2.618, 6.053], [0.977, 9.071, 8.69], [0.717, 1.18, 5.251], [4.781, 4.479, 9.998], [3.995, 2.358, 6.32], [5.842, 6.102, 6.358], [2.51, 2.918, 5.927], [4.596, 0.791, 8.702], [4.538, 1.021, 10.287], [0.59, 2.769, 7.673], [10.373, 3.712, 5.376], [4.598, 8.069, 16.211], [10.183, 8.895, 5.028], [9.952, 9.901, 15.128], [6.173, 1.09, 12.526], [4.519, 5.541, 12.415], [9.837, 4.844, 21.998], [3.086, 9.002, 18.119], [8.041, 4.98, 18.316], [4.591, 3.568, 19.957], [1.088, 0.708, 22.291], [6.337, 8.617, 23.388], [2.833, 3.37, 23.39], [6.337, 10.091, 21.999], [4.605, 1.028, 20.236], [9.823, 2.52, 19.703], [6.336, 2.118, 21.806], [0.931, 0.966, 19.962], [6.322, 6.477, 18.008], [4.585, 2.074, 23.763], [1.086, 2.079, 23.763], [1.285, 1.654, 14.45], [6.33, 2.511, 19.741], [9.836, 3.372, 23.391], [2.838, 10.094, 22.005], [9.885, 7.686, 19.664], [6.333, 3.369, 23.39], [2.846, 6.285, 18.15], [1.086, 7.327, 23.764], [9.84, 8.621, 23.392], [4.594, 4.997, 18.346], [2.837, 2.121, 21.805], [5.035, 5.315, 16.172], [4.586, 0.707, 22.29], [4.584, 5.955, 22.284], [9.763, 7.975, 16.226], [6.34, 7.367, 21.801], [6.361, 9.13, 18.275], [8.082, 2.074, 23.762], [1.338, 10.206, 18.345], [7.784, 7.691, 16.014], [4.664, 10.276, 18.681], [8.087, 7.324, 23.757], [1.086, 5.96, 22.288], [6.359, 7.632, 19.698], [1.082, 4.521, 23.817], [8.064, 3.552, 19.965], [9.829, 4.057, 18.322], [2.964, 3.776, 18.122], [4.585, 4.515, 23.812], [1.212, 4.908, 18.319], [1.126, 4.583, 13.62], [9.842, 2.123, 21.807], [2.837, 8.619, 23.39], [1.345, 8.757, 16.405], [6.329, 3.875, 18.191], [1.152, 8.736, 19.777], [8.09, 0.949, 20.184], [8.085, 4.516, 23.813], [8.118, 6.285, 20.015], [9.839, 10.093, 22.004], [8.121, 8.822, 19.934], [4.649, 6.232, 20.066], [6.336, 4.841, 21.998], [2.874, 7.565, 19.678], [9.931, 6.683, 17.884], [4.588, 7.322, 23.757], [2.835, 7.37, 21.804], [9.847, 7.373, 21.804], [7.86, 10.43, 16.58], [8.085, 5.956, 22.286], [4.607, 8.774, 20.054], [2.833, 4.843, 22.002], [8.086, 0.705, 22.29], [4.588, 9.764, 23.815], [8.085, 9.765, 23.816], [1.089, 9.769, 23.82], [2.888, 2.436, 19.686], [3.635, 3.528, 14.916], [2.99, 0.976, 18.308], [1.035, 6.233, 20.079], [3.182, 8.795, 16.514], [9.729, 9.323, 18.109], [10.049, 5.751, 13.381], [10.506, 6.663, 14.964], [9.314, 0.96, 16.149], [8.009, 4.893, 16.269], [8.728, 2.49, 15.255], [6.0, 6.983, 15.847], [1.827, 3.438, 14.879], [6.303, 1.058, 18.341], [1.52, 10.319, 15.072], [1.157, 3.515, 19.865], [7.929, 10.293, 18.589], [9.065, 7.319, 12.904], [3.215, 10.219, 15.752], [1.716, 9.398, 13.424], [0.088, 5.696, 11.526], [6.352, 3.588, 14.636], [3.885, 8.172, 12.726], [5.93, 7.042, 13.899], [5.041, 4.092, 15.168], [8.672, 4.563, 13.738]]}, "run_times": ["melt and quench of 2 cells with the learned potential PET-MAD, 64 runs (169 atoms): 2,091 to 5,476 s each on 4 vCPUs (AMD EPYC, Intel Xeon).", "r²SCAN relaxation, 128 runs (169 atoms): 141 to 1,250 s each on 16 vCPUs (AMD EPYC, Intel Xeon).", "HSE06 single point, 4 runs (169 atoms): 439 to 1,078 s each on 16 vCPUs (AMD EPYC, Intel Xeon)."]}